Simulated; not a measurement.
{"property": "binding energies and charge levels of a defect pair", "host": "wurtzite ZnO", "formula": "ZnO", "space_group": "P6_3mc", "defect": "In on a site of Zn next to Li on a site of Zn", "symbol": "In_Zn–Li_Zn", "method": "The defects' values and the gaps are calculated by DFT, and not measured. The main ones are the hybrid HSE06's, with PBE0's and r²SCAN's beside them where those were obtained. The program is the DFT code, a plane-wave PAW code, at 420 eV, with one mean-value k-point in each supercell. In every functional the cell is held at r²SCAN's lattice, and the host's sites and the distances between them are r²SCAN's. At each charge r²SCAN relaxed many starts in the small cell (sites, bonds made or broken, spins and random moves), and the best of those in the main cell. HSE06 then relaxed the best few at the charges that might be stable, with further starts where a carrier might settle on one atom. PBE0, whose gap is wider, relaxed HSE06's lowest states again. Charged cells have Kumagai and Oba's correction (Phys. Rev. B 89, 195205), by our own code, with the static permittivity. Band edges are the perfect crystal's in the same functional, a hybrid's from a coarse mesh plus r²SCAN's change to a fine one, and they aren't shifted to the measured gap. As a check of the size, r²SCAN's lowest structures were relaxed again in the large cell. There is no spin–orbit coupling, dispersion term or vibrational energy. Each run's spin is collinear and fixed. Open shells with no net spin were tried only on dangling bonds in a covalent crystal, or where some moments had turned over by themselves. Holes on separate anions were mostly tried only with parallel spins, so their net spin is undecided.", "known_error": "Against 60 measured levels of pairs, most of them in Si and none a deep one in an oxide, this method's HSE06 missed by 0.09 eV on average and by at most 0.42, so close levels or spins may be in the wrong order, and 14 of the 60 came out metastable or at or beyond a band's edge. Against 18 measured binding energies HSE06 missed by 0.21 eV on average and by at most 0.74, nearly always binding too strongly. Other functionals' values weren't checked against measurements. Levels in wide-gap oxides and nitrides are probably less sure, since they move with the share of exact exchange. The large cell moved about 95% of r²SCAN's levels and bindings by 0.09 eV or less, though it tends to move a layered host's further. Searching 61 defects again, with three times the random moves, found a lower state in HSE06 for 5 of them, by 0.2 to 0.5 eV, and at 7 of 183 stable charges.", "definitions": "The two parts are nearest neighbours of their kinds of site, and an interstitial lies beside its partner or on an atom beside it. A binding energy is the separate parts' energy less the pair's, so it's positive where they attract. At a fixed charge the parts share it in the cheapest way that their counted states allow, which may leave a hole (h⁺) or an electron (e⁻) to the crystal. At a given Fermi level each has its own stable charge, and electrons come and go at that level. A neutral defect is the lowest of its neutral state and its charged ones with their carriers given to the crystal, at the band's edge or self-trapped. Each charge has the lowest sites, shape and spin that were found for it, so a level may join states on unlike sites. Levels are thermodynamic. Stable charges, structures and unlabelled values are HSE06's. A level at or just beyond an edge is of a localised state, and may lie inside the real gap, above all where HSE06's is too narrow. Another functional's values are for the same charges, from its own valence band, and may lie outside its own gap. They're left out where no such state was obtained in it, or its lowest isn't counted. A state isn't counted if a carrier has over 30% of its weight spread on the far half of the atoms, so shallow, hydrogen-like levels are missing, and such a donor or acceptor shows as charged across the gap. Nor is one in which the host breaks down at an extreme charge, by joining its anions with more holes than the parts bring or by further atoms leaving their sites, though most that have a milder charge's shape do count, as do most pairs with v_O at +2. Such states weren't searched in full. A state's energy is its cell's less the perfect cell's, with its electrons exchanged at the valence band's top and no reservoir for its atoms. Its nearest atoms are in Å from its middle. An atom's moment is the spin in its share of the cell, which can be a neighbour's dangling bond's. A small v is a vacancy.", "notes_with_values_in_HSE06_unless_they_name_another_method": ["Some of these results are doubtful; see the notes after them."], "band_gap_eV": {"HSE06": 2.53, "PBE0": 3.21, "r2SCAN": 1.24}, "binding_energies": {"at_fixed_charge": [{"reaction": "In_Zn(+1) + Li_Zn(-1) → In_Zn–Li_Zn(0)", "binding_eV": {"HSE06": 0.56, "PBE0": 0.56, "r2SCAN": 0.53, "r2SCAN_in_the_large_cell": 0.52}}], "by_fermi_level_in_HSE06": [{"fermi_level": "the valence band's top", "reaction": "In_Zn(+1) + Li_Zn(0) + e⁻ → In_Zn–Li_Zn(0)", "binding_eV": {"HSE06": 0.43}}, {"fermi_level": "mid-gap", "reaction": "In_Zn(+1) + Li_Zn(-1) → In_Zn–Li_Zn(0)", "binding_eV": {"HSE06": 0.56}}, {"fermi_level": "the conduction band's bottom", "reaction": "In_Zn(+1) + Li_Zn(-1) → In_Zn–Li_Zn(0)", "binding_eV": {"HSE06": 0.56}}], "between_neutral_defects_in_HSE06": {"binding_eV": {"HSE06": 2.96}, "with_their_carriers_in_the_crystal": ["In_Zn(+1)"]}, "further_apart_in_r2SCAN": {"charge": 0, "about": "Some pairings beyond nearest neighbours, on the nearest pair's kinds of site, each relaxed once at its spin, with no search. A negative energy means that it's bound more strongly.", "pairings": [{"sites_apart_Å": 4.56, "energy_above_the_nearest_pair_eV": {"r2SCAN": 0.18}}]}}, "stable_charges_in_HSE06": [0], "charge_transition_levels": [], "parts_alone": {"In_Zn": {"stable_charges_in_HSE06": [1], "charge_transition_levels": []}, "Li_Zn": {"stable_charges_in_HSE06": [0, -1], "charge_transition_levels": [{"transition": "(0/-1)", "above_valence_band_eV": {"HSE06": 0.13, "PBE0": 0.5}, "below_conduction_band_in_HSE06_eV": 2.4}]}}, "states": [{"method": "HSE06", "charge": 1, "stable_for_fermi_levels_eV": null, "net_spin_μB": 1, "structure": "One In lies on a 4-fold site of Zn, with 4 O at 2.02 to 2.08 Å. One Li lies on a 4-fold site of Zn, with 4 O at 1.86 to 2.35 Å. Those two atoms are 3.07 Å apart. Its largest moments, in μB, are 0.69 on O.", "energy_eV": {"HSE06": 831.386}, "of_which_Kumagai_Oba_correction_eV": 0.164}, {"method": "HSE06", "charge": 0, "stable_for_fermi_levels_eV": [0.0, 2.53], "net_spin_μB": 0, "structure": "One In lies on a 4-fold site of Zn, with 4 O at 2.01 to 2.09 Å. One Li lies on a 4-fold site of Zn, with 4 O at 1.94 to 2.01 Å. Those two atoms are 3.16 Å apart.", "energy_eV": {"HSE06": 831.139}, "of_which_Kumagai_Oba_correction_eV": 0, "nearest_atoms": ["In 0.82 -0.47 1.26", "Li -0.82 0.47 -1.26", "O -0.77 2.32 -1.84", "O -2.40 -0.49 -1.84", "O 0.86 -0.50 -1.74", "O -0.86 0.50 0.74", "O 2.55 0.49 0.73", "O 0.85 -2.45 0.73", "O 0.85 -0.49 3.35"], "next_state_found": {"method": "HSE06", "higher_by_eV": {"HSE06": 0.03}, "net_spin_μB": 0, "structure": "One Li lies on a 4-fold site of Zn, with 4 O at 1.94 to 2.02 Å. One In lies on a 4-fold site of Zn, with 4 O at 2.02 to 2.06 Å. Those two atoms are 3.24 Å apart."}}], "search": {"charges_tried": [-2, -1, 0, 1, 2], "r2SCAN_relaxations_in_the_small_cell": 168, "r2SCAN_relaxations_in_the_main_cell": 9, "HSE06_relaxations": 10}, "host_crystal": {"lattice": "relaxed in r²SCAN", "primitive_cell_Å": ["3.2351 0.0000 0.0000", "-1.6176 2.8017 0.0000", "0.0000 0.0000 5.2112"], "atoms_Å": ["Zn 0.0000 1.8678 5.2096", "Zn 1.6176 0.9339 2.6040", "O 0.0000 1.8678 1.9767", "O 1.6176 0.9339 4.5823"], "static_permittivity_in_r2SCAN_xx_yy_zz": [8.8, 8.8, 9.7], "supercells": {"small": {"atoms": 72, "nearest_image_Å": 10}, "main": {"atoms": 140, "nearest_image_Å": 12.4, "matrix": [[2, 4, -1], [1, -3, -1], [-4, -3, -1]], "k_point": [0.23, -0.23, 0.25]}, "large": {"atoms": 280, "nearest_image_Å": 16}}}, "notes_on_the_results": {"notes_with_values_in_HSE06_unless_they_name_another_method": ["Li_Zn(0) has a state whose carrier is too diffuse for this cell (36% of it is on the far half of the atoms), which isn't counted. As the cell gives it, it would be stable by up to 0.06 eV, so a level near that band may be missing.", "HSE06 probably holds Li_Zn's hole far too weakly. Published DFT with a correction for holes (Lany and Zunger, 2009, arXiv:0905.0018) finds a deep acceptor, with the hole on one O and (0/-1) at 0.86 eV above the valence band. If so, whatever rests on neutral Li_Zn, or on a Fermi level at that band, is off by as much as the levels differ."]}, "run_times": ["search of many r²SCAN relaxations, four at a time, in the small cell, 8 runs (72 atoms): 410 to 857 s each on 16 vCPUs (AMD EPYC).", "r²SCAN relaxation, in the main cell, 14 runs: 40 to 133 s each on 8 vCPUs (AMD EPYC).", "HSE06 band edges, in the primitive cell (4 atoms): 8 s on 32 vCPUs (AMD EPYC).", "r²SCAN band edges, in the primitive cell, 2 runs (4 atoms): 5 to 10 s each on 32 vCPUs (AMD EPYC).", "HSE06 relaxation, in the main cell, 11 runs: 5 to 29 s each on one H100.", "r²SCAN relaxation, in the large cell: 57 s on 32 vCPUs (AMD EPYC).", "r²SCAN relaxation, in the large cell: 5 s on one H100.", "PBE0 relaxation, in the main cell, 2 runs: 5 to 6 s each on one H100.", "PBE0 band edges, in the primitive cell (4 atoms): 7 s on 32 vCPUs (AMD EPYC)."]}